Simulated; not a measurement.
{"formula": "KTl3Np2Te6", "space_group": "C2/m", "property": "Mössbauer parameters", "of": {"nucleus": "237Np"}, "method": {"name": "r²SCAN+rVV10", "program": "dft", "known_error": "In our tests its isomer shifts missed 6 measured ones by 6 mm/s on average, of a range of 92."}, "notes": ["The parameters are for atoms at rest. They are calculated with harder PAW data than usual. Velocities are for the γ ray of 59.54 keV. The coupling is eQVzz, for the ground level's tabulated quadrupole moment Q of +3886 mb (Stone, IAEA, INDC(NDS)-0833, 2021).", "The isomer shift is against NpAl₂, from the density at the nucleus by a straight line that is fitted to the measured shifts of 6 sites. So few sites, of which only one is in a metal, make the known error itself unsure. The one of Np(VI) was missed by 16 mm/s when it was left out of the fit. We haven't compared this nucleus's calculated couplings with measured ones.", "Spin–orbit coupling is left out, which can move the gradients at and beside Tl, Np and Te. In our tests it moved some heavy elements' by next to nothing, and Bi's in Bi₂Se₃ by over half.", "The gradients are those of the magnetic state, whose order, uneven filling of the orbitals or slight distortion can give a site a gradient or an asymmetry that the structure's symmetry forbids.", "The remaining notes are on the crystal's structure and ground state.", "A partly filled 5f shell has several states in r²SCAN, and a calculation can end in one that is up to 0.1 eV per atom above the lowest, with another gap and another ranking of the magnetic orders. In our tests, r²SCAN's volumes for metals with moments on uranium, plutonium or americium ran from 6% too small to 15% too large.", "The ground state's moments on neptunium are the spins alone, without the orbital moments that spin–orbit coupling brings. The real moments on neptunium, and their order, may be quite different, and in many such metals they vanish.", "DFT can miss strong correlation in the 5f bands of neptunium, so the real states at the Fermi level may be quite different.", "r²SCAN+rVV10 can give a metal moments that are too large, or that the real one lacks, and can choose the wrong order."], "caution": "The crystal's structure or ground state is in some doubt; see the notes after the results.", "values": {"sites": {"Np": {"isomer_shift_mm_per_s": 14, "quadrupole_coupling_mm_per_s": null}}}, "structure": {"cell": {"a": 20.579, "b": 4.389, "c": 9.756, "beta": 103.37}, "sites": [["K", "2a", 0, 0, 0], ["Tl", "2c", 0, 0, 0.5], ["Tl", "4i", 0.3387, 0, 0.1623], ["Np", "4i", 0.3297, 0, 0.6619], ["Te", "4i", 0.1726, 0, 0.5684], ["Te", "4i", 0.1739, 0, 0.1172], ["Te", "4i", 0.4836, 0, 0.7193]], "relaxed_in": "r²SCAN+rVV10", "starting_structure": "a calculated one from the Alexandria database"}, "ground_state": {"method": "r²SCAN+rVV10", "program": "dft", "energy_above_hull_meV_per_atom": 71, "magnetic_order": "antiferromagnetic", "kind_of_order_is_decided_in_this_method": false}, "notes_on_the_results": {"notes": ["At Np the calculation gives a quadrupole coupling eQVzz of +5.58 mm/s, from Vzz = +2.85 at 26° to its shortest bond (to Te) and η = 0.67 (a coarser mesh of k-points changes it by 1.45 mm/s), with Vzz in 10²¹ V/m².", "No quadrupole coupling is given as a value, since the f shell may be partly filled, and this calculation can't be relied on for which of its orbitals are filled.", "No hyperfine field is given, since at Np it usually comes mostly from the 5f electrons' orbital moment, which needs spin–orbit coupling.", "The remaining notes are on the crystal's structure and ground state.", "The magnetic order is undecided, since the lowest states are too close to rank with confidence."]}, "run_times": {"this_property": ["r²SCAN+rVV10 single point with electric field gradients, 2 runs (24 atoms, spin-polarised, 800 eV cutoff): 3.4 min (144 k-points) and 8.3 min (300 k-points) on 32 vCPUs."]}}